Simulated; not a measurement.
{"formula": "BaMn2FeH8", "space_group": "P-3", "property": "Bader charges", "method": {"name": "r²SCAN, with Bader's analysis of the density", "program": "our DFT code", "known_error": "In our tests on over 100 crystals, our DFT code's and VASP's mean charges of an element differed by 0.01 e in the median, and by about 0.3 e at most, in perchlorates, where our DFT code's match a calculation with all the electrons."}, "notes": ["Sites are numbered by element in the order of the structure's list, and are given only where an element's atoms differ by 0.05 e or more.", "A Bader charge is not an oxidation state: in a salt it's usually smaller, and in an alloy it also counts how the atoms share the space.", "Our own script averages the atoms' charges, and gives any maximum of the density on a bond between two like atoms of a non-metal or metalloid to those atoms.", "The remaining notes are on the crystal's structure and ground state.", "r²SCAN can choose the wrong magnetic order, or give one to a crystal that really has none."], "caution": "The crystal's structure or ground state is in some doubt; see the notes after the results.", "structure": {"cell": {"a": 4.529, "c": 6.798}, "sites": [["Ba", "1a", 0, 0, 0], ["Mn", "2d", "1/3", "2/3", 0.4019], ["Fe", "1b", 0, 0, 0.5], ["H", "2d", "1/3", "2/3", 0.1267], ["H", "6g", 0.0936, 0.3169, 0.6356]], "relaxed_in": "r²SCAN", "starting_structure": "a calculated one from the Alexandria database"}, "values": {"mean_charges_e": {"Ba": 1.47, "Mn": 1.15, "Fe": 0.32, "H": -0.51}, "charges_of_unlike_sites_e": {"H1": -0.65, "H2": -0.46}, "mean_basin_volumes_Å3": {"Ba": 26.2, "Mn": 11.2, "Fe": 10.2, "H": 7.7}}, "ground_state": {"method": "r²SCAN", "program": "our DFT code", "energy_above_hull_meV_per_atom": 0, "magnetic_order": "antiferromagnetic"}, "notes_on_the_results": {"notes": ["The remaining notes are on the crystal's structure and ground state.", "Without a U, the gap in r²SCAN of a compound with moments on an open d shell can be several times too narrow."]}, "run_times": {"this_property": ["Our DFT code, r²SCAN single point with Bader charges (12 atoms, 384 k-points, spin-polarised): 23 s on 16 vCPUs (Intel Xeon)."]}}